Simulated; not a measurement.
{"material": "OsO₂ on SiGe(001)", "family": "metallic compounds on silicon and germanium", "design": {"semiconductor": "SiGe", "face": "(001)", "contact": "OsO2"}, "name": "OsO₂ on SiGe(001)", "semiconductor": "SiGe", "semiconductor_face": "(001)", "contact": "OsO2", "contact_structure": "relaxed from COD 9007542", "contact_space_group": "P4_2/mnm", "spin": "none, so any magnetic order is left out", "terminating_element": null, "segregated_element": null, "method": "Periodic cells of alternating semiconductor and contact, each with two interfaces and its own orientation of the contact, which takes the strain. The learned potential PET-MAD chose each cell's endings and arrangement. Our DFT code then relaxed all but the semiconductor's middle in r²SCAN (PAW, 480 eV). A barrier joins r²SCAN's Fermi level to the bulk's HSE06 band edges through the electrostatic potential in that middle, with spin–orbit coupling in the valence edge. It and the interface energy are means of the cell's two interfaces. The interface energy is against the bulk semiconductor and the strained contact, whose strain energy is the learned potential's, at the chemical potentials given, which are in the middle of any range that is left free, and against the pure element for any added atoms. That with no reservoir has each cell at the potentials that favour it least, of those that the two crystals allow. A relaxation has settled once its forces are under 0.12 eV/Å and the next step promises under 0.03 eV, or once they are under 0.35 eV/Å and two steps have gained under 0.03 eV.", "check_against_measurements": {"summary": "This method failed its comparison with measurements on such contacts. Against published barriers of 12 compound contacts on Si and Ge, half of them sputtered nitrides and most with one reading, it was 0.30 eV off (root mean square). The difference between two contacts was 0.36 eV off, which is worse than the 0.26 eV of predicting none, and had the right sign in only 7 of 18 pairs that differ by 0.2 eV or more. Three of the nitrides, including the worst miss, had an amorphous layer at the interface, which the calculation lacks, but it fails without them too. SiGe and interface energies are unchecked. So these values are this method's, and aren't known to be a real contact's.", "properties": {}}, "notes": ["every interface is clean and at 0 K; the search lets the outer 3 to 4 Å of each crystal mix, which for a reactive metal can take up most or all of the contact, as that may be only 11 Å thick", "the search is short and can miss the lowest arrangement, and the barriers have no image lowering or band bending", "the k-mesh is shifted to leave out the zone's centre, so states at a band's very edge aren't sampled; a negative barrier means that the Fermi level lies in the band, and its size is rough", "VASP supplied the band edges' small steps from the k-mesh to the true extrema, and the spin–orbit shift", "SiGe is an ordered crystal, which stands for the alloy with equal parts"], "caution": "Some of these results are doubtful; see the notes after them.", "electron_barrier_eV": 0.74, "hole_barrier_eV": 0.29, "hse06_band_gap_eV": 1.03, "interface_energy_J_per_m2": -2.37, "interface_energy_with_no_reservoir_J_per_m2": -1.48, "values_are": "means over the cells", "cells_without_a_result": 0, "barrier_standard_error_eV": 0.1, "barrier_standard_error_is": "from the difference between a cell's two interfaces", "chemical_potentials_against_the_elements_eV": {"Si": 0.01, "Ge": 0.01, "Os": -1.58, "O": -0.78}, "cells": [{"contact_face": "(100)", "contact_strains_percent": [6.8, 0.9], "area_angstrom2": 92.2, "formula": "Ge48O74Os29Si53", "electron_barrier_eV": 0.64, "hole_barrier_eV": 0.39, "interface_energy_J_per_m2": -2.82, "rough_electron_barriers_at_the_semiconductors_upper_and_lower_faces_from_the_field_in_its_middle_eV": [0.36, 0.93], "depth_of_the_deepest_atom_whose_bonding_differs_from_the_bulks_angstrom": 4.3, "k_mesh": [6, 2, 1], "largest_force_eV_per_angstrom": 0.133, "relaxation_settled": true, "thickest_mixed_layer_angstrom": 3.1, "contact_atoms": 103, "contact_atoms_over_3.6_angstrom_from_the_semiconductors": 48, "structure_from_the_learned_potential": {"lattice_angstrom": [[3.921, 3.921, 0.0], [-11.762, 11.762, 0.0], [-4.519, 5.378, 35.619]], "species": ["O", "O", "O", "O", "O", "O", "O", "O", "O", "O", "O", "O", "Os", "Os", "Os", "Os", "Si", "Os", "O", "O", "O", "O", "O", "O", "O", "O", "O", "Si", "Si", "O", "Si", "Si", "O", "O", "Ge", "Ge", "Ge", "Ge", "Ge", "Ge", "Si", "Si", "Si", "Si", "Si", "Si", "Ge", "Ge", "Ge", "Ge", "Ge", "Ge", "Si", "Si", "Si", "Si", "Si", "Si", "Ge", "Ge", "Ge", "Ge", "Ge", "Ge", "Si", "Si", "Si", "Si", "Si", "Si", "Ge", "Ge", "Ge", "Ge", "Ge", "Ge", "Si", "Si", "Si", "Si", "Si", "Si", "Ge", "Ge", "Ge", "Ge", "Ge", "Ge", "Si", "Si", "Si", "Si", "Si", "Si", "Ge", "Ge", "Ge", "Ge", "Ge", "Ge", "Si", "Si", "Si", "Si", "Si", "Si", "Ge", "Ge", "Ge", "Ge", "Ge", "Ge", "Si", "Si", "Si", "Si", "Si", "Si", "Ge", "Ge", "O", "Ge", "Ge", "Ge", "Ge", "O", "Si", "Si", "Si", "Si", "Si", "Si", "O", "O", "O", "O", "O", "O", "O", "O", "O", "O", "O", "O", "Os", "Os", "Os", "Os", "Os", "O", "O", "O", "O", "O", "O", "Os", "O", "O", "O", "O", "O", "O", "Os", "Os", "Os", "Os", "Os", "Os", "O", "O", "O", "O", "O", "O", "O", "O", "O", "O", "O", "O", "Os", "Os", "Os", "Os", "Os", "Os", "O", "O", "O", "O", "O", "O", "O", "O", "O", "O", "O", "O", "Os", "Os", "Os", "Os", "Os", "Os"], "cartesian_positions_angstrom": [[-8.244, 14.585, -15.557], [-5.753, 9.386, -15.61], [-8.934, 9.994, -15.632], [-2.513, 8.8, -15.47], [0.26, 3.649, -15.421], [-3.214, 4.214, -15.413], [-6.959, 12.006, -15.207], [-3.846, 11.413, -15.118], [-9.854, 12.406, -15.138], [2.412, 5.388, -14.968], [-4.53, 6.861, -15.021], [-1.457, 5.994, -14.766], [-8.391, 13.091, -14.32], [-5.272, 12.564, -14.301], [-6.042, 8.025, -14.274], [-2.832, 7.437, -14.156], [-2.22, 4.622, -14.15], [-0.742, 2.802, -14.035], [-7.428, 9.256, -13.436], [-4.296, 8.666, -13.376], [-6.739, 13.838, -13.356], [-3.057, 5.439, -12.978], [-8.252, 11.698, -12.92], [-9.151, 14.294, -12.938], [-1.534, 8.146, -12.826], [-6.64, 6.865, -12.762], [-5.524, 10.952, -12.747], [-7.197, 10.578, -12.51], [-4.082, 10.016, -12.45], [-0.471, 2.726, -12.215], [-7.731, 14.425, -12.126], [-4.252, 4.813, -11.97], [-11.374, 11.988, -11.569], [0.357, 7.538, -11.123], [0.012, 1.757, -10.705], [-0.071, 5.814, -10.625], [-4.099, 6.525, -10.265], [-3.992, 9.13, -10.249], [-7.724, 10.514, -10.204], [-7.732, 13.061, -10.198], [1.906, 5.812, -9.198], [-9.78, 13.682, -9.127], [-2.028, 5.973, -9.108], [-9.718, 9.815, -8.99], [-2.06, 9.811, -8.956], [-5.853, 9.808, -8.925], [-1.953, 3.919, -7.786], [1.964, 3.9, -7.722], [-9.872, 11.786, -7.625], [-1.91, 7.842, -7.593], [-5.761, 11.788, -7.57], [-5.98, 7.844, -7.557], [-7.836, 7.846, -6.135], [-7.836, 11.778, -6.282], [0.062, 7.836, -6.267], [-3.928, 7.837, -6.257], [-0.043, -0.006, -6.243], [-0.016, 3.919, -6.312], [-7.841, 9.802, -4.852], [-7.841, 13.722, -4.852], [-3.921, 5.881, -4.852], [-3.921, 9.802, -4.852], [0.0, 1.96, -4.852], [0.0, 5.881, -4.852], [-5.881, 5.881, -3.465], [-5.881, 9.802, -3.465], [1.96, 5.881, -3.465], [-1.96, 5.881, -3.465], [-9.802, 9.802, -3.465], [1.96, 1.96, -3.465], [-5.881, 7.841, -2.079], [-5.881, 11.762, -2.079], [-1.96, 3.921, -2.079], [-1.96, 7.841, -2.079], [-9.802, 11.762, -2.079], [1.96, 3.921, -2.079], [0.0, 7.841, -0.693], [-3.921, 7.841, -0.693], [0.0, 0.0, -0.693], [0.0, 3.921, -0.693], [-3.921, 11.762, -0.693], [-7.841, 11.762, -0.693], [-3.921, 5.881, 0.693], [-3.921, 9.802, 0.693], [0.0, 1.96, 0.693], [0.0, 5.881, 0.693], [-7.841, 9.802, 0.693], [-7.841, 13.722, 0.693], [1.96, 5.881, 2.079], [-1.96, 5.881, 2.079], [-9.802, 9.802, 2.079], [1.96, 1.96, 2.079], [-5.881, 5.881, 2.079], [-5.881, 9.802, 2.079], [-1.96, 3.921, 3.465], [-1.96, 7.841, 3.465], [-9.802, 11.762, 3.465], [1.96, 3.921, 3.465], [-5.881, 7.841, 3.465], [-5.881, 11.762, 3.465], [0.0, 0.0, 4.852], [0.0, 3.921, 4.852], [-3.921, 11.762, 4.852], [-7.841, 11.762, 4.852], [0.0, 7.841, 4.852], [-3.921, 7.841, 4.852], [-0.018, 1.95, 6.287], [0.086, 5.937, 6.241], [-7.9, 9.785, 6.276], [-7.876, 13.696, 6.244], [-3.872, 5.893, 6.253], [-3.953, 9.785, 6.168], [-2.003, 9.724, 7.521], [-5.873, 9.894, 7.585], [-1.843, 6.163, 7.604], [-9.818, 13.526, 7.667], [-5.988, 13.582, 7.694], [-1.93, 2.109, 7.756], [-6.028, 7.814, 8.673], [-1.625, 4.236, 8.838], [1.845, 4.948, 8.98], [-9.924, 11.597, 9.042], [-6.051, 11.67, 9.186], [-1.874, 8.006, 9.251], [2.251, 3.252, 9.53], [-4.608, 7.023, 9.547], [-7.805, 8.039, 10.204], [-8.134, 11.176, 10.535], [-2.967, 4.491, 10.719], [-3.618, 7.428, 10.742], [-0.226, 4.159, 10.84], [-7.6, 15.395, 10.888], [-0.566, 7.858, 10.852], [0.958, 3.016, 10.915], [-7.886, 9.568, 10.996], [-3.299, 10.986, 11.362], [-2.908, 6.026, 11.409], [-6.978, 14.06, 11.505], [-1.718, 3.683, 11.55], [-8.703, 12.031, 11.836], [0.237, 5.421, 11.778], [-4.422, 8.233, 11.827], [-0.432, 0.853, 11.873], [-5.785, 11.607, 12.14], [-1.122, 6.714, 12.664], [1.344, 1.492, 12.75], [-7.99, 8.129, 12.822], [-1.898, 2.073, 12.828], [-7.124, 12.7, 12.93], [-2.365, 7.982, 13.539], [-0.132, 2.636, 13.579], [-8.684, 13.834, 13.626], [0.569, 7.252, 13.573], [-6.302, 8.683, 13.691], [-5.411, 13.224, 13.799], [-4.326, 8.281, 13.771], [-4.109, 10.476, 13.992], [-1.405, 5.35, 14.021], [-10.579, 11.877, 14.108], [1.826, 4.594, 14.086], [-7.362, 11.293, 14.243], [-4.609, 6.301, 14.123], [-9.126, 10.764, 15.044], [-5.919, 10.101, 15.025], [3.3, 3.505, 14.942], [-3.162, 4.885, 14.878], [0.05, 4.142, 14.895], [-2.419, 9.475, 14.918], [-6.976, 14.149, 15.843], [-7.644, 9.612, 15.907], [1.531, 2.996, 15.773], [-0.985, 8.318, 15.77], [-1.741, 3.668, 15.708], [-4.294, 8.821, 15.762], [-8.922, 12.199, 16.316], [-5.642, 11.533, 16.321], [-0.426, 1.049, 16.222], [-2.992, 6.313, 16.232], [0.23, 5.631, 16.178], [-6.269, 6.951, 16.273], [1.337, 1.564, 17.091], [-7.146, 12.687, 17.155], [-1.923, 2.214, 17.018], [-4.483, 7.411, 17.167], [-1.232, 6.82, 17.042], [-7.787, 8.107, 17.163], [-9.303, 9.266, 18.01], [-5.962, 8.576, 17.956], [-8.656, 13.834, 17.954], [-3.377, 3.381, 17.877], [-0.16, 2.706, 17.864], [-2.72, 7.984, 17.98], [-10.626, 11.887, 18.406], [-7.35, 11.219, 18.428], [1.808, 4.674, 18.317], [-4.656, 5.974, 18.442], [-1.412, 5.3, 18.276], [-4.023, 10.6, 18.465], [-9.173, 10.753, 19.286], [-5.821, 10.048, 19.216], [3.27, 3.541, 19.215], [-3.158, 4.806, 19.208], [0.047, 4.151, 19.134], [-2.47, 9.418, 19.335]]}, "structure_relaxed_in_r2scan": {"lattice_angstrom": [[3.921, 3.921, 0.0], [-11.762, 11.762, 0.0], [-4.497, 5.313, 35.532]], "species": ["O", "O", "O", "O", "O", "O", "O", "O", "O", "O", "O", "O", "Os", "Os", "Os", "Os", "Si", "Os", "O", "O", "O", "O", "O", "O", "O", "O", "O", "Si", "Si", "O", "Si", "Si", "O", "O", "Ge", "Ge", "Ge", "Ge", "Ge", "Ge", "Si", "Si", "Si", "Si", "Si", "Si", "Ge", "Ge", "Ge", "Ge", "Ge", "Ge", "Si", "Si", "Si", "Si", "Si", "Si", "Ge", "Ge", "Ge", "Ge", "Ge", "Ge", "Si", "Si", "Si", "Si", "Si", "Si", "Ge", "Ge", "Ge", "Ge", "Ge", "Ge", "Si", "Si", "Si", "Si", "Si", "Si", "Ge", "Ge", "Ge", "Ge", "Ge", "Ge", "Si", "Si", "Si", "Si", "Si", "Si", "Ge", "Ge", "Ge", "Ge", "Ge", "Ge", "Si", "Si", "Si", "Si", "Si", "Si", "Ge", "Ge", "Ge", "Ge", "Ge", "Ge", "Si", "Si", "Si", "Si", "Si", "Si", "Ge", "Ge", "O", "Ge", "Ge", "Ge", "Ge", "O", "Si", "Si", "Si", "Si", "Si", "Si", "O", "O", "O", "O", "O", "O", "O", "O", "O", "O", "O", "O", "Os", "Os", "Os", "Os", "Os", "O", "O", "O", "O", "O", "O", "Os", "O", "O", "O", "O", "O", "O", "Os", "Os", "Os", "Os", "Os", "Os", "O", "O", "O", "O", "O", "O", "O", "O", "O", "O", "O", "O", "Os", "Os", "Os", "Os", "Os", "Os", "O", "O", "O", "O", "O", "O", "O", "O", "O", "O", "O", "O", "Os", "Os", "Os", "Os", "Os", "Os"], "cartesian_positions_angstrom": [[-8.303, 14.624, -15.516], [-5.765, 9.449, -15.562], [-8.963, 10.046, -15.586], [-2.536, 8.828, -15.455], [0.153, 3.685, -15.386], [-3.187, 4.246, -15.417], [-6.948, 12.041, -15.159], [-3.842, 11.456, -15.081], [-9.89, 12.425, -15.12], [2.342, 5.472, -14.98], [-4.546, 6.875, -14.986], [-1.446, 5.979, -14.726], [-8.428, 13.096, -14.297], [-5.272, 12.604, -14.278], [-6.041, 8.054, -14.251], [-2.826, 7.45, -14.142], [-2.206, 4.579, -14.132], [-0.728, 2.75, -13.928], [-7.433, 9.266, -13.42], [-4.286, 8.696, -13.388], [-6.75, 13.829, -13.33], [-3.056, 5.387, -12.966], [-8.273, 11.689, -12.91], [-9.131, 14.316, -12.919], [-1.521, 8.082, -12.775], [-6.627, 6.868, -12.738], [-5.526, 10.965, -12.714], [-7.202, 10.588, -12.482], [-4.081, 10.026, -12.427], [-0.383, 2.808, -12.093], [-7.714, 14.428, -12.089], [-4.248, 4.814, -11.94], [-11.355, 11.992, -11.53], [0.343, 7.582, -11.014], [0.04, 1.758, -10.634], [-0.062, 5.869, -10.513], [-4.122, 6.545, -10.27], [-4.006, 9.132, -10.227], [-7.726, 10.501, -10.183], [-7.723, 13.048, -10.176], [1.95, 5.791, -9.152], [-9.757, 13.68, -9.092], [-2.071, 5.961, -9.084], [-9.713, 9.808, -8.973], [-2.064, 9.81, -8.934], [-5.862, 9.8, -8.886], [-1.952, 3.914, -7.769], [1.968, 3.89, -7.687], [-9.87, 11.772, -7.615], [-1.908, 7.836, -7.587], [-5.755, 11.782, -7.555], [-5.989, 7.837, -7.537], [-7.838, 7.846, -6.118], [-7.832, 11.777, -6.276], [0.058, 7.829, -6.255], [-3.927, 7.837, -6.255], [-0.036, -0.01, -6.229], [-0.014, 3.921, -6.3], [-7.841, 9.802, -4.852], [-7.841, 13.722, -4.852], [-3.921, 5.881, -4.852], [-3.921, 9.802, -4.852], [0.0, 1.96, -4.852], [0.0, 5.881, -4.852], [-5.881, 5.881, -3.465], [-5.881, 9.802, -3.465], [1.96, 5.881, -3.465], [-1.96, 5.881, -3.465], [-9.802, 9.802, -3.465], [1.96, 1.96, -3.465], [-5.881, 7.841, -2.079], [-5.881, 11.762, -2.079], [-1.96, 3.921, -2.079], [-1.96, 7.841, -2.079], [-9.802, 11.762, -2.079], [1.96, 3.921, -2.079], [0.0, 7.841, -0.693], [-3.921, 7.841, -0.693], [0.0, 0.0, -0.693], [0.0, 3.921, -0.693], [-3.921, 11.762, -0.693], [-7.841, 11.762, -0.693], [-3.921, 5.881, 0.693], [-3.921, 9.802, 0.693], [0.0, 1.96, 0.693], [0.0, 5.881, 0.693], [-7.841, 9.802, 0.693], [-7.841, 13.722, 0.693], [1.96, 5.881, 2.079], [-1.96, 5.881, 2.079], [-9.802, 9.802, 2.079], [1.96, 1.96, 2.079], [-5.881, 5.881, 2.079], [-5.881, 9.802, 2.079], [-1.96, 3.921, 3.465], [-1.96, 7.841, 3.465], [-9.802, 11.762, 3.465], [1.96, 3.921, 3.465], [-5.881, 7.841, 3.465], [-5.881, 11.762, 3.465], [0.0, 0.0, 4.852], [0.0, 3.921, 4.852], [-3.921, 11.762, 4.852], [-7.841, 11.762, 4.852], [0.0, 7.841, 4.852], [-3.921, 7.841, 4.852], [-0.025, 1.946, 6.288], [0.091, 5.937, 6.235], [-7.897, 9.786, 6.292], [-7.868, 13.7, 6.235], [-3.866, 5.903, 6.24], [-3.962, 9.779, 6.164], [-1.994, 9.752, 7.488], [-5.857, 9.91, 7.603], [-1.845, 6.167, 7.587], [-9.81, 13.557, 7.643], [-5.996, 13.6, 7.688], [-1.938, 2.104, 7.748], [-6.048, 7.818, 8.65], [-1.661, 4.236, 8.82], [1.816, 4.974, 8.993], [-9.94, 11.632, 9.038], [-6.063, 11.706, 9.206], [-1.954, 8.03, 9.217], [2.237, 3.264, 9.505], [-4.663, 6.963, 9.551], [-7.812, 8.078, 10.169], [-8.146, 11.218, 10.527], [-3.012, 4.461, 10.703], [-3.658, 7.383, 10.721], [-0.27, 4.159, 10.829], [-7.623, 15.407, 10.871], [-0.617, 7.824, 10.805], [0.903, 3.023, 10.842], [-7.87, 9.605, 10.958], [-3.31, 11.039, 11.342], [-2.949, 5.992, 11.392], [-6.985, 14.072, 11.483], [-1.754, 3.657, 11.534], [-8.717, 12.038, 11.849], [0.206, 5.413, 11.769], [-4.414, 8.224, 11.813], [-0.452, 0.853, 11.87], [-5.719, 11.652, 12.131], [-1.158, 6.695, 12.664], [1.344, 1.464, 12.729], [-7.942, 8.157, 12.849], [-1.911, 2.045, 12.817], [-7.118, 12.696, 12.898], [-2.366, 7.95, 13.528], [-0.14, 2.622, 13.563], [-8.692, 13.816, 13.596], [0.556, 7.238, 13.56], [-6.306, 8.737, 13.678], [-5.448, 13.24, 13.776], [-4.326, 8.25, 13.756], [-4.093, 10.512, 14.007], [-1.408, 5.319, 14.0], [-10.561, 11.845, 14.084], [1.835, 4.55, 14.056], [-7.338, 11.263, 14.194], [-4.628, 6.244, 14.117], [-9.101, 10.761, 15.002], [-5.896, 10.121, 15.019], [3.304, 3.482, 14.91], [-3.168, 4.847, 14.846], [0.054, 4.118, 14.869], [-2.425, 9.447, 14.904], [-6.967, 14.156, 15.813], [-7.627, 9.615, 15.871], [1.532, 2.973, 15.749], [-0.995, 8.274, 15.741], [-1.732, 3.638, 15.681], [-4.304, 8.801, 15.76], [-8.93, 12.213, 16.266], [-5.651, 11.554, 16.286], [-0.423, 1.033, 16.179], [-2.991, 6.264, 16.202], [0.241, 5.597, 16.143], [-6.285, 6.923, 16.255], [1.343, 1.542, 17.06], [-7.147, 12.689, 17.109], [-1.91, 2.188, 16.984], [-4.495, 7.382, 17.141], [-1.239, 6.782, 17.018], [-7.785, 8.105, 17.116], [-9.291, 9.256, 17.961], [-5.98, 8.584, 17.91], [-8.655, 13.813, 17.923], [-3.368, 3.328, 17.843], [-0.14, 2.675, 17.845], [-2.733, 7.938, 17.955], [-10.619, 11.854, 18.358], [-7.337, 11.224, 18.37], [1.814, 4.651, 18.272], [-4.68, 5.933, 18.397], [-1.424, 5.274, 18.246], [-4.037, 10.597, 18.421], [-9.159, 10.731, 19.24], [-5.804, 10.077, 19.121], [3.283, 3.518, 19.182], [-3.199, 4.762, 19.154], [0.04, 4.137, 19.108], [-2.502, 9.384, 19.314]]}}, {"contact_face": "(001)", "contact_strains_percent": [-1.9, -1.9], "area_angstrom2": 76.9, "formula": "Ge45O63Os27Si51", "electron_barrier_eV": 0.85, "hole_barrier_eV": 0.18, "interface_energy_J_per_m2": -2.23, "rough_electron_barriers_at_the_semiconductors_upper_and_lower_faces_from_the_field_in_its_middle_eV": [0.8, 0.9], "k_mesh": [4, 4, 1], "largest_force_eV_per_angstrom": 0.123, "relaxation_settled": true, "thickest_mixed_layer_angstrom": 2.0, "contact_atoms": 90, "contact_atoms_over_3.6_angstrom_from_the_semiconductors": 34, "structure_from_the_learned_potential": {"lattice_angstrom": [[3.921, 7.841, 0.0], [-7.841, 3.921, 0.0], [1.319, -2.179, 38.204]], "species": ["Os", "O", "Os", "Os", "O", "O", "O", "Os", "O", "O", "O", "O", "O", "Os", "O", "Os", "Os", "O", "O", "O", "O", "O", "O", "Os", "Si", "Si", "Si", "O", "O", "O", "O", "Os", "O", "O", "O", "O", "Si", "Si", "Ge", "Ge", "Ge", "Ge", "Ge", "Si", "Si", "Si", "Si", "Si", "Ge", "Ge", "Ge", "Ge", "Ge", "Si", "Si", "Si", "Si", "Si", "Ge", "Ge", "Ge", "Ge", "Ge", "Si", "Si", "Si", "Si", "Si", "Ge", "Ge", "Ge", "Ge", "Ge", "Si", "Si", "Si", "Si", "Si", "Ge", "Ge", "Ge", "Ge", "Ge", "Si", "Si", "Si", "Si", "Si", "Ge", "Ge", "Ge", "Ge", "Ge", "Si", "Si", "Si", "Si", "Si", "Ge", "Ge", "Ge", "Ge", "Ge", "Si", "Si", "Si", "Si", "Si", "Ge", "Ge", "Ge", "Ge", "Ge", "Si", "Si", "Si", "Si", "Si", "Ge", "Ge", "Ge", "Ge", "Os", "Ge", "O", "Si", "O", "Os", "O", "O", "Si", "Si", "O", "O", "Si", "O", "Si", "Si", "Os", "O", "O", "O", "O", "O", "Os", "Os", "Os", "O", "O", "O", "O", "O", "O", "O", "O", "O", "Os", "Os", "Os", "O", "Os", "O", "O", "O", "O", "O", "O", "O", "O", "O", "Os", "Os", "Os", "Os", "Os", "Os", "Os", "Os", "O", "O", "O", "O", "O", "O", "O", "O"], "cartesian_positions_angstrom": [[1.51, 5.219, -16.089], [0.93, 7.051, -16.073], [-4.382, 3.237, -16.021], [-0.457, 1.268, -15.988], [0.145, 9.266, -16.048], [-4.997, 5.07, -16.024], [-1.089, 3.085, -16.029], [-2.416, 7.148, -15.989], [-5.732, 7.315, -16.02], [-1.853, 5.306, -16.024], [-3.01, 8.983, -15.911], [-3.75, 11.189, -15.905], [0.319, 4.963, -14.515], [0.515, 8.142, -14.479], [-3.525, 6.72, -14.435], [-5.303, 6.147, -14.437], [-1.454, 4.168, -14.442], [-1.275, 7.485, -14.417], [0.678, 1.645, -14.351], [-3.281, 3.558, -14.32], [-1.56, 0.951, -14.302], [2.561, 5.582, -14.303], [-5.436, 2.831, -14.259], [-3.388, 10.083, -14.233], [1.286, 5.537, -13.313], [-4.465, 3.592, -13.14], [-0.354, 1.202, -13.045], [-3.046, 8.868, -12.827], [-0.946, 2.911, -12.923], [-3.87, 11.373, -12.807], [-4.998, 5.062, -12.81], [-2.353, 7.106, -12.681], [0.878, 7.015, -12.704], [-1.55, 5.145, -12.626], [1.168, 4.394, -12.198], [-4.0, 2.822, -11.841], [-0.445, 4.062, -11.703], [-0.384, 7.405, -11.487], [-3.687, 6.71, -10.565], [-0.018, 1.894, -10.57], [-0.015, 9.52, -10.425], [-3.928, 9.272, -10.384], [-0.105, 5.724, -9.911], [-5.789, 5.968, -9.321], [-1.918, 1.923, -9.103], [-1.992, 9.786, -9.058], [2.02, 5.848, -8.948], [-2.128, 5.955, -8.826], [-5.836, 4.008, -7.795], [-5.875, 7.765, -7.652], [-2.036, 3.876, -7.629], [1.989, 7.854, -7.628], [-1.947, 7.917, -7.509], [0.045, 7.849, -6.21], [-3.974, 3.906, -6.254], [-3.948, 7.842, -6.216], [0.064, 0.025, -6.295], [-0.02, 3.907, -6.272], [-3.921, 1.96, -4.852], [-3.921, 5.881, -4.852], [-3.921, 9.802, -4.852], [0.0, 1.96, -4.852], [0.0, 5.881, -4.852], [1.96, 5.881, -3.465], [-1.96, 1.96, -3.465], [-1.96, 5.881, -3.465], [-1.96, 9.802, -3.465], [-5.881, 5.881, -3.465], [1.96, 7.841, -2.079], [-1.96, 3.921, -2.079], [-1.96, 7.841, -2.079], [-5.881, 3.921, -2.079], [1.96, 3.921, -2.079], [-3.921, 7.841, -0.693], [0.0, 0.0, -0.693], [0.0, 3.921, -0.693], [0.0, 7.841, -0.693], [-3.921, 3.921, -0.693], [-3.921, 9.802, 0.693], [0.0, 1.96, 0.693], [0.0, 5.881, 0.693], [-3.921, 1.96, 0.693], [-3.921, 5.881, 0.693], [-1.96, 5.881, 2.079], [-1.96, 9.802, 2.079], [-5.881, 5.881, 2.079], [1.96, 5.881, 2.079], [-1.96, 1.96, 2.079], [-1.96, 7.841, 3.465], [-5.881, 3.921, 3.465], [1.96, 3.921, 3.465], [1.96, 7.841, 3.465], [-1.96, 3.921, 3.465], [0.0, 3.921, 4.852], [0.0, 7.841, 4.852], [-3.921, 3.921, 4.852], [-3.921, 7.841, 4.852], [0.0, 0.0, 4.852], [-0.006, 5.879, 6.247], [-3.912, 1.973, 6.263], [-3.912, 5.873, 6.249], [-3.905, 9.794, 6.241], [-0.02, 1.96, 6.225], [-5.907, 5.854, 7.594], [1.969, 5.916, 7.617], [-1.943, 2.005, 7.663], [-1.957, 9.73, 7.665], [-1.96, 5.883, 7.672], [-5.804, 7.825, 8.927], [-6.016, 3.884, 8.98], [1.878, 7.884, 9.017], [-1.836, 3.948, 9.097], [-1.88, 7.798, 9.143], [-3.999, 3.89, 10.255], [-3.916, 7.783, 10.408], [3.778, 7.796, 10.421], [0.282, 4.21, 10.521], [0.065, 7.597, 10.647], [-0.327, 9.803, 11.601], [0.109, 2.067, 11.586], [-4.715, 9.704, 11.702], [-3.897, 5.75, 11.688], [0.696, 5.918, 12.305], [-1.555, 4.883, 12.404], [-1.327, 2.858, 12.838], [-5.88, 5.638, 13.085], [-3.763, 9.865, 13.276], [-0.475, 8.306, 13.403], [-0.899, 0.506, 13.718], [-5.828, 4.202, 13.799], [-2.674, 9.066, 14.13], [1.801, 7.242, 13.954], [-6.148, 6.951, 14.113], [-2.21, 5.089, 14.17], [-1.538, 1.938, 14.237], [-3.421, 7.498, 14.373], [0.985, 4.654, 14.345], [-1.925, 6.735, 14.394], [0.552, 8.911, 15.426], [-2.598, 9.558, 15.7], [-0.736, 2.744, 15.457], [2.22, 4.908, 15.598], [1.584, 7.171, 15.628], [-3.947, 2.883, 15.711], [-5.767, 3.673, 15.713], [-0.886, 4.741, 15.75], [-4.92, 7.032, 15.813], [-4.505, 5.198, 15.901], [-1.572, 6.649, 15.988], [-7.332, 4.583, 16.058], [-6.145, 6.636, 17.311], [-0.26, 8.586, 17.356], [0.129, 5.206, 17.372], [-1.934, 1.415, 17.376], [-2.174, 4.534, 17.423], [-3.869, 7.37, 17.403], [-0.118, 1.902, 17.303], [-3.973, 4.008, 17.42], [1.885, 6.0, 17.315], [-4.262, 10.482, 17.622], [-2.056, 7.983, 17.438], [-5.741, 3.29, 17.635], [2.18, 4.857, 18.946], [-1.668, 6.82, 18.968], [0.294, 0.936, 18.973], [-3.587, 2.897, 19.023], [1.406, 7.061, 18.939], [-2.456, 9.023, 19.053], [-0.486, 3.126, 18.933], [-4.362, 5.15, 18.99], [-5.022, 6.967, 18.954], [-1.064, 4.971, 18.97], [-3.096, 10.833, 19.021], [0.881, 8.903, 18.941], [1.82, 5.979, 20.551], [-2.056, 7.91, 20.642], [-0.122, 2.038, 20.557], [-4.033, 4.023, 20.589], [-4.193, 10.497, 20.612], [-0.243, 8.538, 20.581], [-6.143, 6.585, 20.554], [-2.208, 4.64, 20.58], [0.013, 5.349, 20.593], [-3.879, 7.309, 20.556], [-1.944, 1.415, 20.573], [-5.863, 3.379, 20.613]]}, "structure_relaxed_in_r2scan": {"lattice_angstrom": [[3.921, 7.841, 0.0], [-7.841, 3.921, 0.0], [1.434, -2.146, 38.186]], "species": ["Os", "O", "Os", "Os", "O", "O", "O", "Os", "O", "O", "O", "O", "O", "Os", "O", "Os", "Os", "O", "O", "O", "O", "O", "O", "Os", "Si", "Si", "Si", "O", "O", "O", "O", "Os", "O", "O", "O", "O", "Si", "Si", "Ge", "Ge", "Ge", "Ge", "Ge", "Si", "Si", "Si", "Si", "Si", "Ge", "Ge", "Ge", "Ge", "Ge", "Si", "Si", "Si", "Si", "Si", "Ge", "Ge", "Ge", "Ge", "Ge", "Si", "Si", "Si", "Si", "Si", "Ge", "Ge", "Ge", "Ge", "Ge", "Si", "Si", "Si", "Si", "Si", "Ge", "Ge", "Ge", "Ge", "Ge", "Si", "Si", "Si", "Si", "Si", "Ge", "Ge", "Ge", "Ge", "Ge", "Si", "Si", "Si", "Si", "Si", "Ge", "Ge", "Ge", "Ge", "Ge", "Si", "Si", "Si", "Si", "Si", "Ge", "Ge", "Ge", "Ge", "Ge", "Si", "Si", "Si", "Si", "Si", "Ge", "Ge", "Ge", "Ge", "Os", "Ge", "O", "Si", "O", "Os", "O", "O", "Si", "Si", "O", "O", "Si", "O", "Si", "Si", "Os", "O", "O", "O", "O", "O", "Os", "Os", "Os", "O", "O", "O", "O", "O", "O", "O", "O", "O", "Os", "Os", "Os", "O", "Os", "O", "O", "O", "O", "O", "O", "O", "O", "O", "Os", "Os", "Os", "Os", "Os", "Os", "Os", "Os", "O", "O", "O", "O", "O", "O", "O", "O"], "cartesian_positions_angstrom": [[1.48, 5.221, -16.077], [0.892, 7.065, -16.053], [-4.403, 3.244, -16.019], [-0.493, 1.262, -15.987], [0.11, 9.258, -16.029], [-5.036, 5.074, -16.024], [-1.105, 3.088, -16.045], [-2.452, 7.134, -15.982], [-5.774, 7.305, -16.008], [-1.87, 5.295, -16.033], [-3.029, 8.97, -15.918], [-3.776, 11.181, -15.901], [0.295, 4.954, -14.511], [0.458, 8.143, -14.461], [-3.567, 6.703, -14.41], [-5.332, 6.136, -14.43], [-1.462, 4.153, -14.444], [-1.311, 7.476, -14.413], [0.647, 1.639, -14.348], [-3.297, 3.585, -14.327], [-1.614, 0.942, -14.308], [2.545, 5.596, -14.299], [-5.468, 2.843, -14.268], [-3.405, 10.078, -14.242], [1.275, 5.517, -13.305], [-4.481, 3.576, -13.136], [-0.405, 1.205, -13.074], [-3.048, 8.851, -12.863], [-0.981, 2.9, -12.913], [-3.911, 11.393, -12.799], [-5.024, 5.044, -12.807], [-2.344, 7.112, -12.661], [0.848, 6.993, -12.703], [-1.536, 5.146, -12.619], [1.146, 4.356, -12.21], [-4.009, 2.769, -11.861], [-0.472, 4.054, -11.712], [-0.396, 7.385, -11.462], [-3.675, 6.659, -10.558], [-0.023, 1.895, -10.532], [-0.025, 9.502, -10.4], [-3.937, 9.21, -10.33], [-0.107, 5.693, -9.89], [-5.765, 5.96, -9.302], [-1.927, 1.935, -9.087], [-1.998, 9.797, -9.032], [2.017, 5.841, -8.915], [-2.136, 5.943, -8.802], [-5.84, 4.007, -7.774], [-5.862, 7.749, -7.629], [-2.033, 3.878, -7.601], [1.972, 7.86, -7.621], [-1.943, 7.921, -7.502], [0.04, 7.849, -6.204], [-3.972, 3.903, -6.239], [-3.938, 7.839, -6.206], [0.051, 0.023, -6.289], [-0.017, 3.908, -6.262], [-3.921, 1.96, -4.852], [-3.921, 5.881, -4.852], [-3.921, 9.802, -4.852], [0.0, 1.96, -4.852], [0.0, 5.881, -4.852], [1.96, 5.881, -3.465], [-1.96, 1.96, -3.465], [-1.96, 5.881, -3.465], [-1.96, 9.802, -3.465], [-5.881, 5.881, -3.465], [1.96, 7.841, -2.079], [-1.96, 3.921, -2.079], [-1.96, 7.841, -2.079], [-5.881, 3.921, -2.079], [1.96, 3.921, -2.079], [-3.921, 7.841, -0.693], [0.0, 0.0, -0.693], [0.0, 3.921, -0.693], [0.0, 7.841, -0.693], [-3.921, 3.921, -0.693], [-3.921, 9.802, 0.693], [0.0, 1.96, 0.693], [0.0, 5.881, 0.693], [-3.921, 1.96, 0.693], [-3.921, 5.881, 0.693], [-1.96, 5.881, 2.079], [-1.96, 9.802, 2.079], [-5.881, 5.881, 2.079], [1.96, 5.881, 2.079], [-1.96, 1.96, 2.079], [-1.96, 7.841, 3.465], [-5.881, 3.921, 3.465], [1.96, 3.921, 3.465], [1.96, 7.841, 3.465], [-1.96, 3.921, 3.465], [0.0, 3.921, 4.852], [0.0, 7.841, 4.852], [-3.921, 3.921, 4.852], [-3.921, 7.841, 4.852], [0.0, 0.0, 4.852], [-0.008, 5.876, 6.244], [-3.907, 1.979, 6.255], [-3.917, 5.871, 6.238], [-3.914, 9.8, 6.237], [-0.019, 1.958, 6.217], [-5.909, 5.865, 7.576], [1.962, 5.926, 7.618], [-1.935, 2.004, 7.651], [-1.954, 9.743, 7.633], [-1.968, 5.877, 7.647], [-5.793, 7.831, 8.915], [-5.996, 3.892, 8.947], [1.878, 7.905, 9.028], [-1.805, 3.948, 9.087], [-1.867, 7.8, 9.083], [-3.978, 3.929, 10.208], [-3.883, 7.796, 10.37], [3.809, 7.789, 10.395], [0.317, 4.226, 10.524], [0.038, 7.575, 10.611], [-0.422, 9.843, 11.567], [0.192, 2.059, 11.518], [-4.707, 9.7, 11.657], [-3.836, 5.765, 11.674], [0.733, 5.954, 12.354], [-1.51, 4.839, 12.408], [-1.339, 2.866, 12.751], [-5.819, 5.656, 13.039], [-3.785, 9.847, 13.271], [-0.412, 8.327, 13.331], [-0.806, 0.552, 13.668], [-5.742, 4.208, 13.746], [-2.634, 9.046, 14.058], [1.957, 7.225, 13.915], [-6.062, 6.934, 14.107], [-2.06, 5.04, 14.216], [-1.559, 1.95, 14.137], [-3.327, 7.472, 14.341], [1.081, 4.638, 14.351], [-1.832, 6.707, 14.325], [0.591, 8.902, 15.358], [-2.523, 9.606, 15.601], [-0.777, 2.737, 15.363], [2.355, 4.914, 15.568], [1.711, 7.218, 15.598], [-3.89, 2.874, 15.703], [-5.676, 3.695, 15.651], [-0.721, 4.676, 15.81], [-4.805, 7.026, 15.806], [-4.318, 5.212, 15.821], [-1.391, 6.642, 15.905], [-7.202, 4.668, 16.043], [-6.027, 6.672, 17.288], [-0.148, 8.562, 17.317], [0.209, 5.245, 17.385], [-1.85, 1.47, 17.342], [-2.146, 4.63, 17.459], [-3.756, 7.368, 17.398], [-0.045, 1.979, 17.236], [-3.898, 4.044, 17.4], [1.984, 6.038, 17.254], [-4.173, 10.498, 17.6], [-1.938, 7.964, 17.403], [-5.631, 3.241, 17.566], [2.278, 4.896, 18.912], [-1.584, 6.844, 18.98], [0.404, 0.981, 18.898], [-3.506, 2.923, 18.992], [1.509, 7.091, 18.898], [-2.351, 9.039, 19.005], [-0.413, 3.159, 18.882], [-4.309, 5.168, 18.965], [-4.926, 7.008, 18.935], [-0.994, 4.995, 18.974], [-2.988, 10.854, 18.978], [0.975, 8.931, 18.905], [1.92, 6.014, 20.531], [-1.962, 7.936, 20.628], [-0.024, 2.062, 20.524], [-3.962, 4.048, 20.571], [-4.098, 10.532, 20.573], [-0.146, 8.576, 20.553], [-6.055, 6.626, 20.532], [-2.136, 4.654, 20.584], [0.103, 5.376, 20.571], [-3.794, 7.357, 20.546], [-1.858, 1.448, 20.536], [-5.787, 3.391, 20.579]]}}, {"contact_face": "(110)", "contact_strains_percent": [-1.9, -2.9], "area_angstrom2": 76.9, "formula": "Ge45O74Os32Si50", "electron_barrier_eV": 0.73, "hole_barrier_eV": 0.3, "interface_energy_J_per_m2": -2.06, "k_mesh": [4, 4, 1], "largest_force_eV_per_angstrom": 0.15, "relaxation_settled": true, "thickest_mixed_layer_angstrom": 1.0, "contact_atoms": 106, "contact_atoms_over_3.6_angstrom_from_the_semiconductors": 56, "structure_from_the_learned_potential": {"lattice_angstrom": [[3.921, 7.841, 0.0], [-7.841, 3.921, 0.0], [0.619, -2.868, 40.129]], "species": ["O", "O", "O", "O", "O", "Os", "Os", "O", "Os", "Os", "O", "Os", "Os", "O", "O", "O", "O", "O", "Os", "Os", "O", "O", "O", "O", "O", "O", "O", "Si", "Si", "O", "Si", "Si", "Si", "O", "Ge", "Ge", "Ge", "Ge", "Ge", "Si", "Si", "Si", "Si", "Si", "Ge", "Ge", "Ge", "Ge", "Ge", "Si", "Si", "Si", "Si", "Si", "Ge", "Ge", "Ge", "Ge", "Ge", "Si", "Si", "Si", "Si", "Si", "Ge", "Ge", "Ge", "Ge", "Ge", "Si", "Si", "Si", "Si", "Si", "Ge", "Ge", "Ge", "Ge", "Ge", "Si", "Si", "Si", "Si", "Si", "Ge", "Ge", "Ge", "Ge", "Ge", "Si", "Si", "Si", "Si", "Si", "Ge", "Ge", "Ge", "Ge", "Ge", "Si", "Si", "Si", "Si", "Si", "Ge", "Ge", "Ge", "Ge", "Ge", "Si", "Si", "Si", "Si", "Si", "Ge", "Ge", "Ge", "Ge", "Si", "O", "O", "O", "Si", "Si", "Si", "Ge", "O", "Si", "O", "O", "O", "O", "O", "O", "Os", "O", "Os", "O", "Os", "O", "O", "O", "Os", "O", "Os", "Os", "Os", "Os", "O", "O", "O", "O", "O", "O", "O", "O", "O", "O", "O", "O", "O", "Os", "Os", "Os", "Os", "Os", "Os", "Os", "Os", "O", "O", "O", "O", "O", "O", "O", "O", "O", "O", "O", "O", "O", "O", "O", "O", "Os", "Os", "Os", "Os", "Os", "Os", "Os", "Os", "O", "O", "O", "O", "O", "O", "O", "O"], "cartesian_positions_angstrom": [[1.987, 6.036, -15.989], [-0.956, 5.036, -15.934], [-2.885, 10.987, -15.869], [-4.03, 4.045, -15.837], [-0.109, 7.311, -14.78], [-2.452, 4.547, -14.717], [0.603, 5.561, -14.742], [-3.036, 6.348, -14.704], [0.01, 2.163, -14.693], [-1.935, 7.959, -14.699], [1.137, 3.746, -14.676], [-4.86, 7.046, -14.643], [0.974, 8.932, -14.647], [-3.731, 8.663, -14.668], [-1.868, 2.74, -14.635], [2.86, 8.388, -14.588], [-0.884, 9.59, -14.578], [-6.004, 5.431, -14.479], [-4.246, 10.522, -14.483], [-5.505, 3.548, -14.41], [2.023, 6.04, -13.552], [-0.908, 5.043, -13.44], [-3.82, 4.072, -13.319], [0.787, 8.536, -12.735], [-4.694, 7.274, -12.713], [-5.886, 3.349, -12.448], [-1.946, 7.861, -12.472], [-3.567, 10.999, -12.293], [-0.968, 4.362, -11.937], [0.011, 3.051, -11.922], [-0.364, 8.057, -11.732], [-3.506, 7.613, -11.703], [-3.348, 3.926, -11.707], [-0.351, 0.547, -11.645], [-0.024, 1.872, -10.528], [-0.109, 6.013, -10.444], [-3.871, 9.571, -10.426], [-4.004, 2.084, -10.326], [-3.759, 5.766, -10.279], [1.935, 5.842, -9.181], [-5.844, 5.862, -9.131], [-1.985, 1.962, -9.056], [-2.014, 9.854, -8.957], [-1.89, 5.917, -8.864], [1.931, 3.914, -7.714], [1.976, 7.799, -7.706], [-5.917, 3.977, -7.619], [-1.922, 3.893, -7.592], [-1.95, 7.901, -7.55], [0.04, 7.846, -6.243], [-3.925, 3.924, -6.251], [-3.96, 7.848, -6.256], [-0.028, 0.006, -6.244], [0.03, 3.907, -6.233], [-3.921, 1.96, -4.852], [-3.921, 5.881, -4.852], [-3.921, 9.802, -4.852], [0.0, 1.96, -4.852], [0.0, 5.881, -4.852], [1.96, 5.881, -3.465], [-1.96, 1.96, -3.465], [-1.96, 5.881, -3.465], [-1.96, 9.802, -3.465], [-5.881, 5.881, -3.465], [1.96, 7.841, -2.079], [-1.96, 3.921, -2.079], [-1.96, 7.841, -2.079], [-5.881, 3.921, -2.079], [1.96, 3.921, -2.079], [-3.921, 7.841, -0.693], [0.0, 0.0, -0.693], [0.0, 3.921, -0.693], [0.0, 7.841, -0.693], [-3.921, 3.921, -0.693], [-3.921, 9.802, 0.693], [0.0, 1.96, 0.693], [0.0, 5.881, 0.693], [-3.921, 1.96, 0.693], [-3.921, 5.881, 0.693], [-1.96, 5.881, 2.079], [-1.96, 9.802, 2.079], [-5.881, 5.881, 2.079], [1.96, 5.881, 2.079], [-1.96, 1.96, 2.079], [-1.96, 7.841, 3.465], [-5.881, 3.921, 3.465], [1.96, 3.921, 3.465], [1.96, 7.841, 3.465], [-1.96, 3.921, 3.465], [0.0, 3.921, 4.852], [0.0, 7.841, 4.852], [-3.921, 3.921, 4.852], [-3.921, 7.841, 4.852], [0.0, 0.0, 4.852], [0.035, 5.881, 6.238], [-3.93, 1.97, 6.25], [-3.924, 5.868, 6.252], [-3.936, 9.805, 6.254], [-0.003, 1.955, 6.222], [-1.923, 5.844, 7.602], [-1.948, 1.953, 7.616], [-5.913, 5.859, 7.632], [-1.98, 9.864, 7.641], [1.961, 5.862, 7.688], [-1.998, 7.842, 8.905], [1.996, 7.865, 9.032], [-1.868, 3.892, 9.025], [1.883, 3.853, 9.058], [-5.922, 3.964, 9.107], [-0.052, 7.867, 10.264], [-3.934, 7.73, 10.314], [-3.834, 4.042, 10.346], [-0.047, 0.029, 10.568], [-0.011, 3.819, 10.61], [-3.812, 2.042, 11.565], [-4.115, 9.626, 11.624], [-0.055, 5.956, 11.67], [-3.683, 5.919, 11.817], [0.074, 1.888, 12.169], [-1.265, 10.243, 12.685], [2.162, 7.795, 12.832], [-6.382, 5.386, 12.875], [1.855, 6.208, 12.932], [-1.799, 6.348, 13.176], [-2.553, 9.565, 13.31], [-2.563, 1.412, 13.511], [-0.861, 2.231, 13.539], [-5.05, 5.789, 13.752], [-2.135, 7.951, 13.8], [-1.482, 5.351, 14.452], [-3.105, 10.582, 14.495], [-4.4, 4.392, 14.508], [1.706, 5.855, 14.525], [0.674, 3.708, 15.695], [-5.294, 6.99, 15.758], [-4.12, 8.556, 15.804], [0.803, 9.036, 15.829], [-1.067, 9.644, 15.859], [-0.475, 2.109, 15.805], [-6.458, 5.358, 15.848], [-0.335, 7.408, 15.889], [-2.237, 2.948, 15.854], [0.14, 5.552, 15.844], [2.587, 8.183, 15.886], [3.161, 6.408, 15.888], [-5.719, 3.577, 15.893], [-2.216, 8.021, 15.943], [-2.852, 4.698, 15.894], [-3.406, 6.463, 15.95], [1.639, 5.965, 17.088], [-1.326, 5.12, 17.105], [-4.294, 4.155, 17.138], [-3.224, 10.843, 17.142], [-5.283, 7.113, 17.845], [-0.381, 2.15, 17.77], [-2.287, 8.062, 17.868], [0.644, 9.021, 17.883], [-3.181, 5.749, 19.065], [-6.127, 4.762, 19.051], [-0.232, 6.724, 19.062], [2.71, 7.699, 19.042], [-3.786, 7.556, 19.061], [1.107, 2.651, 19.023], [-0.828, 8.536, 19.104], [-1.818, 1.67, 19.067], [-4.274, 4.13, 19.092], [-3.285, 10.972, 19.09], [-1.333, 5.108, 19.069], [1.611, 6.075, 19.06], [-4.385, 9.362, 19.1], [0.506, 4.461, 19.067], [-1.434, 10.344, 19.124], [-2.424, 3.483, 19.083], [-5.273, 7.055, 20.282], [-0.346, 2.162, 20.299], [-2.314, 8.036, 20.338], [0.656, 9.025, 20.351], [-4.275, 4.139, 21.046], [-3.301, 11.019, 21.043], [-1.334, 5.119, 21.03], [1.61, 6.121, 21.024], [-2.208, 2.815, 22.295], [-1.229, 9.69, 22.277], [0.744, 3.805, 22.234], [-4.16, 8.711, 22.254], [-2.805, 4.628, 22.283], [-5.744, 3.658, 22.291], [0.143, 5.617, 22.27], [3.07, 6.601, 22.288], [0.607, 9.039, 22.319], [-2.312, 8.067, 22.285], [-0.355, 2.182, 22.25], [-5.249, 7.085, 22.237], [-3.401, 6.442, 22.27], [-6.346, 5.467, 22.253], [-0.472, 7.418, 22.29], [2.461, 8.409, 22.309], [-4.272, 4.128, 23.536], [-3.293, 11.003, 23.535], [-1.325, 5.125, 23.505], [1.604, 6.127, 23.531]]}, "structure_relaxed_in_r2scan": {"lattice_angstrom": [[3.921, 7.841, 0.0], [-7.841, 3.921, 0.0], [0.621, -2.917, 40.039]], "species": ["O", "O", "O", "O", "O", "Os", "Os", "O", "Os", "Os", "O", "Os", "Os", "O", "O", "O", "O", "O", "Os", "Os", "O", "O", "O", "O", "O", "O", "O", "Si", "Si", "O", "Si", "Si", "Si", "O", "Ge", "Ge", "Ge", "Ge", "Ge", "Si", "Si", "Si", "Si", "Si", "Ge", "Ge", "Ge", "Ge", "Ge", "Si", "Si", "Si", "Si", "Si", "Ge", "Ge", "Ge", "Ge", "Ge", "Si", "Si", "Si", "Si", "Si", "Ge", "Ge", "Ge", "Ge", "Ge", "Si", "Si", "Si", "Si", "Si", "Ge", "Ge", "Ge", "Ge", "Ge", "Si", "Si", "Si", "Si", "Si", "Ge", "Ge", "Ge", "Ge", "Ge", "Si", "Si", "Si", "Si", "Si", "Ge", "Ge", "Ge", "Ge", "Ge", "Si", "Si", "Si", "Si", "Si", "Ge", "Ge", "Ge", "Ge", "Ge", "Si", "Si", "Si", "Si", "Si", "Ge", "Ge", "Ge", "Ge", "Si", "O", "O", "O", "Si", "Si", "Si", "Ge", "O", "Si", "O", "O", "O", "O", "O", "O", "Os", "O", "Os", "O", "Os", "O", "O", "O", "Os", "O", "Os", "Os", "Os", "Os", "O", "O", "O", "O", "O", "O", "O", "O", "O", "O", "O", "O", "O", "Os", "Os", "Os", "Os", "Os", "Os", "Os", "Os", "O", "O", "O", "O", "O", "O", "O", "O", "O", "O", "O", "O", "O", "O", "O", "O", "Os", "Os", "Os", "Os", "Os", "Os", "Os", "Os", "O", "O", "O", "O", "O", "O", "O", "O"], "cartesian_positions_angstrom": [[2.03, 6.045, -15.908], [-0.947, 5.028, -15.863], [-2.875, 10.985, -15.793], [-4.022, 4.035, -15.766], [-0.102, 7.302, -14.761], [-2.432, 4.547, -14.648], [0.622, 5.566, -14.67], [-3.034, 6.346, -14.67], [0.014, 2.151, -14.618], [-1.931, 7.963, -14.69], [1.131, 3.754, -14.599], [-4.863, 7.035, -14.608], [0.973, 8.938, -14.611], [-3.735, 8.644, -14.617], [-1.869, 2.737, -14.553], [2.847, 8.386, -14.534], [-0.878, 9.585, -14.512], [-5.988, 5.432, -14.432], [-4.227, 10.525, -14.449], [-5.474, 3.559, -14.336], [2.057, 6.054, -13.507], [-0.901, 5.06, -13.392], [-3.814, 4.06, -13.274], [0.787, 8.504, -12.708], [-4.692, 7.242, -12.678], [-5.882, 3.42, -12.364], [-1.942, 7.84, -12.404], [-3.561, 11.017, -12.216], [-0.962, 4.318, -11.916], [-0.008, 2.986, -12.0], [-0.355, 8.014, -11.686], [-3.502, 7.575, -11.65], [-3.352, 3.888, -11.66], [-0.418, 0.531, -11.582], [-0.038, 1.885, -10.516], [-0.079, 5.964, -10.426], [-3.884, 9.537, -10.415], [-4.004, 2.044, -10.302], [-3.763, 5.728, -10.258], [1.95, 5.838, -9.136], [-5.85, 5.868, -9.118], [-1.987, 1.972, -9.028], [-2.025, 9.848, -8.947], [-1.882, 5.909, -8.853], [1.932, 3.913, -7.692], [1.984, 7.804, -7.691], [-5.927, 3.972, -7.617], [-1.922, 3.9, -7.575], [-1.953, 7.894, -7.552], [0.034, 7.845, -6.242], [-3.93, 3.925, -6.249], [-3.95, 7.844, -6.248], [-0.023, 0.008, -6.234], [0.027, 3.904, -6.223], [-3.921, 1.96, -4.852], [-3.921, 5.881, -4.852], [-3.921, 9.802, -4.852], [0.0, 1.96, -4.852], [0.0, 5.881, -4.852], [1.96, 5.881, -3.465], [-1.96, 1.96, -3.465], [-1.96, 5.881, -3.465], [-1.96, 9.802, -3.465], [-5.881, 5.881, -3.465], [1.96, 7.841, -2.079], [-1.96, 3.921, -2.079], [-1.96, 7.841, -2.079], [-5.881, 3.921, -2.079], [1.96, 3.921, -2.079], [-3.921, 7.841, -0.693], [0.0, 0.0, -0.693], [0.0, 3.921, -0.693], [0.0, 7.841, -0.693], [-3.921, 3.921, -0.693], [-3.921, 9.802, 0.693], [0.0, 1.96, 0.693], [0.0, 5.881, 0.693], [-3.921, 1.96, 0.693], [-3.921, 5.881, 0.693], [-1.96, 5.881, 2.079], [-1.96, 9.802, 2.079], [-5.881, 5.881, 2.079], [1.96, 5.881, 2.079], [-1.96, 1.96, 2.079], [-1.96, 7.841, 3.465], [-5.881, 3.921, 3.465], [1.96, 3.921, 3.465], [1.96, 7.841, 3.465], [-1.96, 3.921, 3.465], [0.0, 3.921, 4.852], [0.0, 7.841, 4.852], [-3.921, 3.921, 4.852], [-3.921, 7.841, 4.852], [0.0, 0.0, 4.852], [0.028, 5.884, 6.231], [-3.933, 1.972, 6.249], [-3.927, 5.869, 6.252], [-3.934, 9.807, 6.253], [-0.007, 1.957, 6.218], [-1.925, 5.86, 7.596], [-1.953, 1.966, 7.61], [-5.919, 5.868, 7.624], [-1.978, 9.862, 7.644], [1.957, 5.871, 7.674], [-2.003, 7.844, 8.912], [1.986, 7.876, 9.014], [-1.87, 3.909, 9.013], [1.886, 3.866, 9.045], [-5.926, 3.978, 9.099], [-0.059, 7.868, 10.262], [-3.938, 7.735, 10.308], [-3.834, 4.067, 10.337], [-0.061, 0.036, 10.546], [-0.008, 3.821, 10.594], [-3.833, 2.059, 11.536], [-4.107, 9.636, 11.616], [-0.049, 5.963, 11.679], [-3.704, 5.939, 11.838], [0.064, 1.874, 12.143], [-1.246, 10.309, 12.694], [2.202, 7.82, 12.851], [-6.442, 5.294, 12.908], [1.868, 6.238, 12.909], [-1.8, 6.386, 13.149], [-2.54, 9.61, 13.286], [-2.559, 1.456, 13.454], [-0.88, 2.296, 13.478], [-5.104, 5.772, 13.732], [-2.109, 7.992, 13.754], [-1.498, 5.429, 14.466], [-3.094, 10.576, 14.516], [-4.41, 4.428, 14.531], [1.713, 5.859, 14.509], [0.599, 3.728, 15.673], [-5.338, 7.037, 15.739], [-4.116, 8.573, 15.777], [0.86, 9.092, 15.787], [-1.031, 9.701, 15.83], [-0.547, 2.11, 15.8], [-6.52, 5.36, 15.824], [-0.298, 7.456, 15.836], [-2.268, 3.036, 15.811], [0.14, 5.589, 15.821], [2.593, 8.166, 15.838], [3.164, 6.401, 15.864], [-5.725, 3.605, 15.894], [-2.202, 8.057, 15.912], [-2.868, 4.774, 15.884], [-3.426, 6.518, 15.905], [1.636, 5.971, 17.058], [-1.329, 5.17, 17.074], [-4.302, 4.199, 17.118], [-3.235, 10.853, 17.114], [-5.266, 7.066, 17.789], [-0.393, 2.138, 17.768], [-2.274, 8.055, 17.832], [0.663, 9.002, 17.87], [-3.167, 5.727, 19.048], [-6.12, 4.737, 19.038], [-0.22, 6.705, 19.04], [2.718, 7.679, 19.028], [-3.774, 7.523, 19.026], [1.12, 2.62, 18.993], [-0.816, 8.514, 19.079], [-1.809, 1.648, 19.062], [-4.264, 4.107, 19.062], [-3.278, 10.949, 19.061], [-1.319, 5.085, 19.034], [1.623, 6.052, 19.02], [-4.374, 9.329, 19.042], [0.523, 4.433, 19.006], [-1.426, 10.32, 19.069], [-2.413, 3.461, 19.04], [-5.267, 7.033, 20.259], [-0.334, 2.16, 20.291], [-2.312, 8.026, 20.317], [0.663, 9.009, 20.35], [-4.27, 4.097, 21.002], [-3.29, 10.98, 21.006], [-1.318, 5.078, 20.985], [1.628, 6.083, 20.974], [-2.196, 2.787, 22.286], [-1.218, 9.663, 22.258], [0.756, 3.774, 22.229], [-4.145, 8.681, 22.243], [-2.801, 4.599, 22.238], [-5.735, 3.628, 22.259], [0.16, 5.585, 22.226], [3.081, 6.565, 22.251], [0.62, 9.009, 22.307], [-2.299, 8.037, 22.26], [-0.345, 2.153, 22.229], [-5.232, 7.056, 22.211], [-3.387, 6.413, 22.231], [-6.338, 5.433, 22.234], [-0.458, 7.384, 22.247], [2.478, 8.374, 22.283], [-4.271, 4.098, 23.503], [-3.284, 10.965, 23.509], [-1.317, 5.099, 23.455], [1.614, 6.105, 23.499]]}}], "notes_on_the_results": {"notes": ["at hole barriers under 0.13 eV the Fermi level is inside r²SCAN's own valence band, whose holes may hold the barrier up", "in 2 of its 3 cells the two crystals have mixed, so the interface isn't abrupt: the barrier there is that of the mixed layer found, and not of the contact's own crystal and face, and the interface energy includes the heat of that reaction, as far as this thin cell and short search let it go", "the search could add or remove atoms at the chemical potentials given, as if from a reservoir, and the interface energy includes what that gained; had the two crystals been their only source, with pure elements left over, the same cells would give −1.48 J/m², or less if those elements reacted in turn"]}, "run_times": ["structure search with the learned potential PET-MAD, 3 runs (186 to 204 atoms): 666 to 1,305 s each on 16 vCPUs (AMD EPYC, Intel Xeon).", "r²SCAN relaxation in our DFT code, 3 runs (186 to 204 atoms): 489 to 628 s each on 16 vCPUs (AMD EPYC).", "r²SCAN single point in our DFT code (204 atoms): 1,087 s on 16 vCPUs (AMD EPYC).", "r²SCAN single point in our DFT code, 2 runs (186 to 201 atoms): 235 to 255 s each on 16 vCPUs (AMD EPYC)."]}